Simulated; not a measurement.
{"formula": "Mg3Sb2", "space_group": "P-3m1", "property": "relaxed structure and ground state", "method": {"name": "PBE+D3", "program": "dft", "in_general": "The crystal is relaxed with density functional theory in a plane-wave PAW code, using PBE+D3, with spin. That is PBE, a GGA functional, with the D3(BJ) correction for dispersion forces. DFT starts from a learned potential's guess (PET-MAD or PET-OMat) where that lies near the starting structure, and from the starting structure too where the guess goes far. A few collinear magnetic orders are tried wherever a moment survives, and the relaxation keeps the starting symmetry unless such an order lowers it. All this is at 0 K, for perfectly ordered crystals, without zero-point energy, spin–orbit coupling or a Hubbard U."}, "values": {"volume_Å3_per_atom": 25.27, "density_g_per_cm3": 4.16, "formation_energy_eV_per_atom": -0.37, "band_gap_eV": 0.13, "least_direct_gap_eV": 1.25, "magnetic_order": "none"}, "structure": {"cell": {"a": 4.522, "c": 7.137}, "sites": [["Mg", "1a", 0, 0, 0], ["Mg", "2d", "1/3", "2/3", 0.3684], ["Sb", "2d", "1/3", "2/3", 0.7769]], "relaxed_in": "PBE+D3", "starting_structure": "a measured one from the Crystallography Open Database", "before_relaxation": {"space_group": "P-3m1", "cell": {"a": 4.573, "c": 7.229}, "sites": [["Mg", "1a", 0, 0, 0], ["Mg", "2d", "1/3", "2/3", 0.37], ["Sb", "2d", "1/3", "2/3", 0.765]]}}, "measured": ["Measured at an unlisted temperature: a = 4.573 Å and c = 7.229 Å (Zeitschrift für Physikalische Chemie, Abteilung B: Chemie der Elementarprozesse, Aufbau der Materie 21, 138, 1933; COD 1539534). Cells that old were often given in kX units, and so may be 0.2% too short. The relaxed volume is 3.5% smaller. In the measured cell, the relaxed fractional coordinates put every atom within 0.09 Å of its measured place."], "notes_on_the_results": {"notes": ["Relaxed Mg₃Sb₂: space group P-3m1, 5 atoms in the primitive cell, 25.27 Å³ per atom, 4.16 g/cm³", "Neighbours: Mg1 has 6 Sb at 3.06 Å and 6 Mg at 3.70 Å. Mg2 has 4 Sb (3 at 2.81 and 1 at 2.92 Å) and 6 Mg (3 at 3.22 and 3 at 3.70 Å). Sb has 7 Mg (3 at 2.81, 1 at 2.92 and 3 at 3.06 Å).", "Formation energy: −0.370 eV per atom, from hcp Mg (space group P6_3/mmc) and rhombohedral Sb (space group R-3m).", "Magnetism: no moments survive from a start with parallel spins.", "Band gap (PBE+D3): 0.13 eV, indirect, from Γ to a point near k = (0.42, 0, 0.34). The least direct gap is 1.25 eV, at Γ. Here k is in the reciprocal axes of the conventional cell."]}, "run_times": {"this_calculation": ["PBE+D3 single point, 4 runs (5 atoms): from 1 s (144 k-points, light settings) to 4 s (144 k-points, spin-polarised, light settings) on 4 vCPUs, summing to 11 s.", "PBE+D3 relaxation (5 atoms, 196 k-points, 5 steps): 7 s on 4 vCPUs (AMD EPYC).", "PBE+D3 single point with band energies, 3 runs (5 atoms, 240 k-points): from 2 s (bands at 40 k-points) to 5 s (bands at 140 k-points) on 4 vCPUs (AMD EPYC), summing to 9 s.", "s-dftd3, D3 dispersion energies at several volumes (5 atoms): 1 s on 4 vCPUs (Intel Xeon).", "Together these used 1.9 vCPU-minutes."]}}